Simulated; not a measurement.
{"formula": "HfRhPtCu", "space_group": "Pmmm", "property": "plasma frequency and Fermi velocity", "method": {"name": "r²SCAN", "program": "The DFT code and BoltzTraP2 26.3.1", "known_error": "In our tests on 28 metals, its plasma frequencies missed the measured ones by 13% in the median and were mostly too high, most of all in the magnets Fe and FeSn, at 1.7 and 2.6 times the measured."}, "notes": ["BoltzTraP2 interpolated the bands from 544 irreducible k-points. The sums over the Fermi surface are at 300 K, without spin–orbit coupling. The plasma frequency is Drude's, unscreened. All electrons are taken to have one mean free path λ, which isn't calculated. Correlations that make electrons heavier are left out."], "values": {"plasma_frequency_eV": 2.9, "rms_fermi_velocity_1e5_m_per_s": 5.83, "resistivity_times_mean_free_path_1e-16_ohm_m2": 38.8, "lowest_plasma_frequency_eV": 2.79, "highest_plasma_frequency_eV": 3.03, "resistivity_times_mean_free_path_along_best_axis_1e-16_ohm_m2": 38.3, "resistivity_times_mean_free_path_along_worst_axis_1e-16_ohm_m2": 39.7}, "structure": {"cell": {"a": 3.669, "b": 3.957, "c": 4.122}, "sites": [["Hf", "1a", 0, 0, 0], ["Rh", "1f", 0.5, 0.5, 0], ["Pt", "1d", 0.5, 0, 0.5], ["Cu", "1g", 0, 0.5, 0.5]], "relaxed_in": "r²SCAN", "starting_structure": "a calculated one from the Alexandria database"}, "ground_state": {"method": "r²SCAN", "program": "dft", "energy_above_hull_meV_per_atom": 0, "magnetic_order": "none"}, "notes_on_the_results": {"notes": ["The plasma frequency is 3.03 eV along c, 2.87 along b and 2.79 along a, with a root mean square of 2.90. On their own k-mesh, these sums have 0.14 states per eV and atom at the Fermi level.", "The resistivity times λ is 38.3 × 10⁻¹⁶ Ω m² along a, 38.6 along c and 39.7 along b, with a harmonic mean of 38.8."]}, "run_times": {"this_property": ["r²SCAN single point with band energies, 3 runs (4 atoms, 720 k-points): from 15 s (bands at 205 k-points) to 21 s (bands at 320 k-points) on 4 vCPUs (AMD EPYC), summing to 56 s.", "BoltzTraP2, band interpolation and Boltzmann transport, 2 runs (4 atoms, 5 bands): 10 s (544 irreducible k-points) and 11 s (205 irreducible k-points) on 4 vCPUs (AMD EPYC).", "Together these used 5.1 vCPU-minutes."]}}